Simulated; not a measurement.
{"formula": "Na5PuO5", "space_group": "C2/m", "property": "effective masses", "method": {"name": "r²SCAN without spin–orbit coupling or phonons, as the bare bands' conductivity masses, averaged over each edge's carriers at 300 K", "program": "The DFT code and BoltzTraP2 26.3.1"}, "notes": ["A carrier's mass is the harmonic mean over directions.", "The distance to the next band is the least at one k-point, among the states within 0.1 eV of the edge.", "The masses are averaged over magnetic domains.", "The moments are held in their order, which a real crystal may have lost at 300 K. Another order, even of nearly the same energy, can halve or double a heavy mass.", "Values are capped at 50 mₑ. A heavier mass is only rough, and the interpolation's noise can make it far too light.", "In reality an actinide's 5f bands are much changed by spin–orbit coupling and by correlation, which are left out, so the figures for any edge that is made of them are only a rough guide.", "The remaining notes are on the crystal's structure and ground state.", "A partly filled 5f shell has several states in r²SCAN, and a calculation can end in one that is up to 0.1 eV per atom above the lowest, with another gap and another ranking of the magnetic orders.", "r²SCAN puts the filled 5f levels of plutonium too high and the empty ones too low, so the real gap may be much wider than r²SCAN's, as it was by 1.5 to 2 eV in our tests of three dioxides.", "With spin–orbit coupling a gap in r²SCAN is usually too narrow, so it needn't be nearer the real one than the gap without.", "r²SCAN can choose the wrong magnetic order, or give one to a crystal that really has none."], "caution": "Some of these results are doubtful; see the notes after them.", "values": {"electron_mass_mₑ": "over 50", "electron_masses_by_direction_mₑ": {"at 4° from a": "over 50", "at 4° from the normal to the ab plane": "over 50", "along b": "over 50"}, "electron_density_of_states_mass_mₑ": 23, "effective_density_of_conduction_states_at_300_K_per_cm3": 2.7e+21, "distance_to_the_next_conduction_band_of_its_spin_eV": 0.43, "hole_mass_mₑ": 36, "hole_masses_by_direction_mₑ": {"at 12° from c": 25, "along b": 35, "at 12° from the normal to the bc plane": "over 50"}, "hole_density_of_states_mass_mₑ": 19, "effective_density_of_valence_states_at_300_K_per_cm3": 2.1e+21, "distance_to_the_next_valence_band_of_its_spin_eV": 0.0}, "structure": {"cell": {"a": 10.881, "b": 4.585, "c": 6.536, "beta": 108.75}, "sites": [["Na", "2a", 0, 0, 0], ["Na", "4i", 0.301, 0, 0.1709], ["Na", "4i", 0.321, 0, 0.6437], ["Pu", "2c", 0, 0, 0.5], ["O", "2d", 0, 0.5, 0.5], ["O", "4i", 0.1384, 0, 0.3384], ["O", "4i", 0.1501, 0, 0.8044]], "relaxed_in": "r²SCAN", "starting_structure": "a calculated one from the Open Quantum Materials Database"}, "ground_state": {"method": "r²SCAN", "program": "dft", "energy_above_hull_meV_per_atom": 0, "magnetic_order": "antiferromagnetic"}, "notes_on_the_results": {"notes": ["Electrons: 58 mₑ at 4° from a, 160 at 4° from the normal to the ab plane and 300 along b, with a harmonic mean of 110. Their density-of-states mass, with all bands and valleys, is 22.6 mₑ. At the edge's own wavevector, the next band of its spin lies 0.50 eV higher. Among the states within 0.1 eV of the edge, that vertical distance falls to about 0.43 eV.", "Holes: 24.7 mₑ at 12° from c, 35.2 along b and 67 at 12° from the normal to the bc plane, with a harmonic mean of 35.9. Their density-of-states mass, with all bands and valleys, is 19.1 mₑ. At the edge's own wavevector, the next band of its spin lies 0.09 eV lower. Among the states within 0.1 eV of the edge, that vertical distance falls to zero.", "The gap of these bands, 1.37 eV, is well under HSE06's, 3.16, so their edges may be other states than the real ones, or have other shapes.", "The magnetic cell is twice as large as the crystal's primitive cell. That folds the bands, so the next band can be the same one, brought from another wavevector.", "A check of the slopes at some points suggests that the interpolation makes the holes about 8% too heavy.", "The remaining notes are on the crystal's structure and ground state.", "The ground state's moments on plutonium are the spins alone, without the orbital moments that spin–orbit coupling brings. The real moments on plutonium, and their order, may be quite different, or they may vanish."], "on_the_method": {"known_error": "We have no test on magnets or on bands as narrow as its electrons' and holes', whose masses depend strongly on the functional, and whose real carriers often hop as small polarons."}}, "run_times": {"this_property": ["r²SCAN single point with band energies, 4 runs (22 atoms, 144 k-points, spin-polarised): from 78 s (bands at 104 k-points) to 6.5 min (bands at 320 k-points) on 16 vCPUs, summing to 13 min.", "BoltzTraP2, band interpolation and Boltzmann transport (22 atoms, 10 bands, 149 irreducible k-points): 3 s on 4 vCPUs (AMD EPYC).", "Together these used 3.6 vCPU-hours."]}}